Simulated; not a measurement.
{"formula": "Cs2Ac2IrO7", "space_group": "R-3c", "property": "relaxed structure and formation energy", "method": {"name": "r²SCAN", "program": "dft", "known_error": "On oxides and halides in our tests, it missed measured formation enthalpies by 0.07 eV per atom and volumes by 1% on average."}, "notes": ["A learned potential took the relaxation's first steps, and DFT finished it. No distortion of lower symmetry was looked for, except any that an order of spins or orbitals brings, so the crystal may be unstable against one.", "The values with spin–orbit coupling rest on a further run, with no atom moved and the spins started along c. All the others leave it out.", "The hull is built from a list of measured and predicted phases of these elements, in the same method. Most of those were relaxed by a learned potential and then loosely by DFT, which in a few left the potential's cell as it was.", "In our tests the cohesive energies of 22 transition metals missed by 0.4 eV per atom on average, and a compound carries its elements' errors in proportion.", "A label such as O1 counts that element's sites, in the structure's order.", "The formation energy is relative to bcc Cs, fcc Ac, fcc Ir and O₂ molecules.", "Our list of phases has no other structure of this formula, so none was compared.", "Actinium has no stable isotope, so this crystal is radioactive.", "Its gap is called direct or indirect in the zone of the magnetic cell, which is twice as large as the crystal's primitive cell and folds its bands.", "With spin–orbit coupling a gap in r²SCAN is usually too narrow, so it needn't be nearer the real one than the gap without.", "The magnetic orders were compared without spin–orbit coupling, which is strong on Ir, and can change which is lowest.", "r²SCAN can choose the wrong magnetic order, or give one to a crystal that really has none."], "caution": "Some of these results are doubtful; see the notes after them.", "structure": {"cell": {"a": 5.925, "c": 41.712}, "sites": [["Cs", "12c", 0, 0, 0.0872], ["Ac", "12c", 0, 0, 0.1918], ["Ir", "6b", 0, 0, 0], ["O", "6a", 0, 0, 0.25], ["O", "36f", 0.0239, 0.4432, 0.1916]], "relaxed_in": "r²SCAN", "before_relaxation": {"source": "a guess, made by putting other elements into another crystal's structure, and relaxing or resizing it with learned potentials", "space_group": "R-3c", "cell": {"a": 5.908, "c": 41.486}, "sites": [["Cs", "12c", 0, 0, 0.0866], ["Ac", "12c", 0, 0, 0.1913], ["Ir", "6b", 0, 0, 0], ["O", "6a", 0, 0, 0.25], ["O", "36f", 0.0202, 0.4374, 0.1914]]}}, "values": {"formation_energy_eV_per_atom": -2.266, "energy_above_hull_meV_per_atom": 0, "cohesive_energy_eV_per_atom": 5.22, "band_gap_eV": 0.96, "gap_is_direct": true, "least_direct_gap_eV": 0.96, "density_g_per_cm3": 8.05, "volume_Å3_per_atom": 17.61, "magnetic_order": "antiferromagnetic", "kind_of_order_is_decided_in_this_method": true, "net_moment_μB_per_formula_unit": 0.0, "formation_energy_with_spin_orbit_eV_per_atom": -2.269, "band_gap_with_spin_orbit_eV": 0.73, "dimensions_of_bonding": 3, "is_polar": false, "nearest_neighbours_Å": {"Ir–O": 1.94, "Ac–O": 2.43, "Cs–O": 2.95}, "neighbours": {"Cs": "9 O (3 at 2.95, 3 at 3.07 and 3 at 3.42 Å) and 3 Cs at 3.44 Å", "Ac": "7 O (1 at 2.43, 3 at 2.56 and 3 at 2.81 Å) [3 more O at 3.37 Å]", "Ir": "6 O at 1.94 Å [IrO₆ octahedron, angles 86 to 94°]", "O1": "2 Ac at 2.43 Å (180° apart) and 6 Cs at 3.42 Å", "O2": "1 Ir at 1.94 Å, 2 Ac at 2.56 and 2.81 Å and 2 Cs at 2.95 and 3.07 Å"}, "shortest_distances_of_other_pairs_Å": {"Ac–Ir": 3.58, "Cs–Ir": 3.64}, "lowest_mixture_of_other_formulas": [{"formula": "Cs3IrO5", "space_group": "Cmcm", "share_of_atoms": 0.438, "formation_energy_eV_per_atom": -1.322, "structure_is_from": "our own calculations"}, {"formula": "Ac5Ir2O12", "space_group": "C2/m", "share_of_atoms": 0.264, "formation_energy_eV_per_atom": -2.765, "structure_is_from": "Alexandria"}, {"formula": "Ac2O3", "space_group": "P-3m1", "share_of_atoms": 0.243, "formation_energy_eV_per_atom": -3.6, "structure_is_from": "the Materials Project"}, {"formula": "Cs3IrO4", "space_group": "I4/mmm", "share_of_atoms": 0.056, "formation_energy_eV_per_atom": -1.366, "structure_is_from": "Alexandria"}], "energy_above_that_mixture_meV_per_atom": -7}, "notes_on_the_results": {"notes": ["Through its 7 O, Ac shares edges with 3 Ac and 3 Ir, and a corner with 1 Ac. Through its 6 O, Ir shares edges with 6 Ac. That count leaves out Cs.", "The relaxed crystal is itself among the listed phases, one built by analogy with a form of K₂Sm₂IrO₇.", "Its band edges weren't searched for again with spin–orbit coupling, so its gap with that may be too wide.", "Without a U, the gap in r²SCAN of a compound with moments on an open d shell can be several times too narrow."]}, "run_times": {"relaxation_and_ground_state": ["The learned potential PET-MAD, first guess at the structure, which DFT may not use (24 atoms): 15 s on 4 vCPUs (AMD EPYC).", "r²SCAN single point, 3 runs (24 atoms): from 20 s (50 k-points, light settings) to 1.9 min (32 k-points, spin-polarised) on 4 vCPUs (Intel Xeon), summing to 3.0 min.", "r²SCAN single point, 10 runs (spin-polarised): from 25 s (24 atoms, 64 k-points, light settings) to 9.4 min (48 atoms, 64 k-points, light settings) on 16 vCPUs (Intel Xeon), summing to 21 min.", "r²SCAN relaxation (24 atoms, 50 k-points, spin-polarised, 7 steps): 2.6 min on 16 vCPUs (Intel Xeon).", "r²SCAN single point with band energies, 3 runs (48 atoms, spin-polarised): from 48 s (18 k-points, bands at 11 k-points) to 4.4 min (50 k-points, bands at 70 k-points) on 16 vCPUs, summing to 8.3 min.", "r²SCAN+SOC single point with band energies (48 atoms, 18 k-points, bands at 11 k-points): 70 min on 16 vCPUs (Intel Xeon).", "Together these used 27 vCPU-hours."]}}